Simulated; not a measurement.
{"formula": "CdIBr2", "space_group": "P-1", "property": "effective masses", "method": {"name": "r²SCAN+rVV10 without spin–orbit coupling or phonons, as the bare bands' conductivity masses, averaged over each edge's carriers at 300 K", "program": "The DFT code and BoltzTraP2 26.3.1", "known_error": "In our tests against HSE06 with spin–orbit coupling, r²SCAN's mean masses were 8% off for the electrons of 12 semiconductors and 13% off for the holes of nine, which were mostly too light."}, "notes": ["A carrier's mass is the harmonic mean over directions.", "The distance to the next band is the least at one k-point, among the states within 0.1 eV of the edge.", "Spin–orbit coupling on its heavy atoms can change the masses markedly.", "Coordinates of k are in the reciprocal axes of the conventional cell."], "caution": "The crystal's structure or ground state is in some doubt; see the notes after the results.", "structure": {"cell": {"a": 4.072, "b": 6.729, "c": 10.227, "alpha": 97.69, "beta": 95.62, "gamma": 90.03}, "sites": [["Cd", "2i", 0.2484, 0.2499, 0.001], ["I", "2i", 0.1089, 0.8159, 0.515], ["Br", "2i", 0.214, 0.5513, 0.8433], ["Br", "2i", 0.2899, 0.9451, 0.1545]], "relaxed_in": "r²SCAN+rVV10", "starting_structure": "a calculated one from the Alexandria database"}, "values": {"electron_mass_mₑ": 0.87, "electron_masses_by_direction_mₑ": {"at 6° from b": 0.33, "at 26° from [10−1]": 4.8, "at 23° from [101]": 5.4}, "electron_mass_within_layers_mₑ": 0.61, "electron_density_of_states_mass_mₑ": 1.8, "effective_density_of_conduction_states_at_300_K_per_cm3": 6.3e+19, "conduction_bottom_at": "zone-boundary point k = (0, 0.5, 0)", "distance_to_the_next_conduction_band_eV": 2.2, "hole_mass_mₑ": 2.8, "hole_masses_by_direction_mₑ": {"at 11° from a": 1.3, "at 11° from b": 3.6, "normal to the ab plane": 34}, "hole_mass_within_layers_mₑ": 1.9, "hole_density_of_states_mass_mₑ": 3.4, "effective_density_of_valence_states_at_300_K_per_cm3": 1.6e+20, "valence_top_at": "zone-boundary point k = (0, 0.5, −0.5)", "distance_to_the_next_valence_band_eV": 0.37}, "ground_state": {"method": "r²SCAN+rVV10", "program": "dft", "energy_above_hull_meV_per_atom": 60, "magnetic_order": "none"}, "notes_on_the_results": {"notes": ["The remaining notes are on the crystal's structure and ground state.", "At its size, the gap in r²SCAN+rVV10 is typically 20 to 40% too narrow, by our tests, and can be under half the real one."]}, "run_times": {"this_property": ["r²SCAN+rVV10 single point with band energies, 5 runs (8 atoms, 36 k-points): from 13 s (bands at 98 k-points) to 26 s (bands at 320 k-points) on 16 vCPUs (Intel Xeon), summing to 88 s.", "BoltzTraP2, band interpolation and Boltzmann transport (8 atoms, 3 bands, 608 irreducible k-points): 8 s on 4 vCPUs (AMD EPYC).", "Together these used 24 vCPU-minutes."]}}